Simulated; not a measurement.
{"formula": "Ba3Zn2As4", "space_group": "C2/m", "property": "orbital make-up of the electronic states", "method": {"name": "r²SCAN+rVV10, with Löwdin's projections of the states", "program": "our DFT code", "known_error": "In our tests on 61 crystals, our DFT code and VASP agreed within 0.05 eV on a centre and 1 point on a share nine times in ten, but another choice of orbitals often changes a share by 10 to 60% of itself, and typically moves a centre by 0.1 eV, or by 0.3 for an early metal's d and 0.7 for a metal's p."}, "notes": ["Our DFT code projects the states on free atoms' orbitals, made orthogonal by Löwdin's method, and our own script averages over energy, so counts and shares are approximate.", "A shell's centre is the mean energy of the middle 80% of its filled states, over all its element's atoms, and its marks are the means around their 10% and 90% points. Its count includes its share of the bonds, so a formally empty shell has one too.", "In our tests against measurement (in arXiv:1505.05245 and arXiv:2007.11150), r²SCAN put the d states of Zn and Cd 1.6 to 3.2 eV too high.", "Energies are from the Fermi level, and states are counted down to −17 eV. A shell may have gaps between its marks, so its centre is a mean and needn't be a level. Weight in a distant band can pull a mark far out, and the centre too.", "Densities of states are of both spins, and are converged to about 5%, except beside narrow peaks and in dips. Those at the Fermi level are averaged over about 0.1 eV, so beside a steep edge they take in its tail.", "The rest of the states lies in shells that aren't named, such as most elements' outer s, or in no orbital, as between the atoms. Most metals' empty p shells aren't projected on, so their neighbours' counts and shares take in part of that weight.", "The empty d shell of Ba is projected on for the shares, and not for the counts.", "The d shell of Ba is wide enough to take in part of the neighbours' states, so its weight at the Fermi level can be too high.", "These states are calculated without spin–orbit coupling, which would split Ba 5p."], "caution": "The crystal's structure or ground state is in some doubt; see the notes after the results.", "structure": {"cell": {"a": 16.849, "b": 4.464, "c": 7.203, "beta": 113.34}, "sites": [["Ba", "2a", 0, 0, 0], ["Ba", "4i", 0.1444, 0, 0.5829], ["Zn", "4i", 0.3295, 0, 0.0394], ["As", "4i", 0.2063, 0, 0.1628], ["As", "4i", 0.4886, 0, 0.3198]], "relaxed_in": "r²SCAN+rVV10", "starting_structure": "a measured one from the Crystallography Open Database"}, "values": {"filled_shells": {"Ba 5p": {"electrons_per_atom": 6.0, "centre_eV": -13.56, "lower_mark_eV": -14.0, "upper_mark_eV": -12.6}, "Zn 3d": {"electrons_per_atom": 10.0, "centre_eV": -7.28, "lower_mark_eV": -7.4, "upper_mark_eV": -7.1}, "As 4s": {"electrons_per_atom": 1.8, "centre_eV": -10.42, "lower_mark_eV": -12.6, "upper_mark_eV": -7.2}, "As 4p": {"electrons_per_atom": 4.6, "centre_eV": -2.31, "lower_mark_eV": -5.5, "upper_mark_eV": -0.8}}, "states_at_the_fermi_level_per_eV_per_atom": 0.089, "mean_states_per_eV_per_atom_in_ranges_from_the_fermi_level": {"−1.5 to 0 eV": 0.46, "−0.3 to 0 eV": 0.086, "0 to 0.3 eV": 0.068, "0 to 1.5 eV": 0.17}, "shares_at_the_fermi_level_percent": {"As 4p": 57, "Ba 5d": 32, "As 4s": 4, "Zn 3d": 1, "the rest": 7}, "states_at_the_fermi_level_per_eV_per_atom_of_its_element": {"Ba 5d": 0.085, "Zn 3d": 0.003, "As 4s": 0.008, "As 4p": 0.11}}, "ground_state": {"method": "r²SCAN+rVV10", "program": "our DFT code", "energy_above_hull_meV_per_atom": 3, "magnetic_order": "none"}, "notes_on_the_results": {"notes": ["Within 1.5 eV of the Fermi level the density of states, per eV and atom and averaged over about 0.1 eV, is highest (0.91) at −0.95 eV. It stays above half of that from −1.38 to −0.63 eV. Within 1.5 eV of the Fermi level it is lowest (0.063) at +0.25 eV.", "The remaining notes are on the crystal's structure and ground state.", "The ground state's bands, in r²SCAN+rVV10, touch or overlap only slightly, and that functional can close a real gap."]}, "run_times": {"this_property": ["Our DFT code, r²SCAN+rVV10 single point with density of states, 2 runs (9 atoms, 245 k-points, 2,250-point k-mesh for the density of states): 48 s to 1.7 min each on 16 vCPUs.", "Of these, the runs added for the analysis of the shells used 13 vCPU-minutes.", "Of these, the runs added for the analysis of the Fermi level used 27 vCPU-minutes."]}}